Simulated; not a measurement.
{"formula": "TaN", "space_group": "I4_1md", "property": "electric field gradients and quadrupole couplings", "method": {"name": "r²SCAN", "program": "dft", "known_error": "In our tests on 74 crystals, 83 quadrupole couplings of various elements lay typically 10% from the measured ones, and within 25% four times in five, though small ones can be far off."}, "notes": ["The gradients are for atoms at rest. Vzz is the tensor's principal value of largest size. A coupling is the size of eQVzz/h, for the isotope's tabulated quadrupole moment Q (Stone, IAEA, INDC(NDS)-0833, 2021).", "Spin–orbit coupling is left out, which can move the gradients at and beside Ta. In our tests it moved some heavy elements' by next to nothing, and Bi's in Bi₂Se₃ by over half.", "The remaining notes are on the crystal's structure and ground state.", "With spin–orbit coupling a gap in r²SCAN is usually too narrow, so it needn't be nearer the real one than the gap without."], "caution": "Some of these results are doubtful; see the notes after them.", "structure": {"cell": {"a": 2.901, "c": 10.239}, "sites": [["Ta", "4a", 0, 0, 0], ["N", "4a", 0, 0, 0.4185]], "relaxed_in": "r²SCAN", "starting_structure": "a calculated one from the Alexandria database"}, "values": {"sites": {"Ta": {"Vzz_1e21_V_per_m2": -10.4, "asymmetry": 0.74, "isotope": "181Ta", "quadrupole_coupling_size_MHz": 797, "highest_NQR_line_MHz": 161}, "N": {"Vzz_1e21_V_per_m2": -1.28, "asymmetry": 0.81, "Vzz_axis": "at right angles to c", "isotope": "14N", "quadrupole_coupling_size_MHz": 0.632, "highest_NQR_line_MHz": 0.601}}}, "ground_state": {"method": "r²SCAN", "program": "dft", "energy_above_hull_meV_per_atom": 60, "magnetic_order": "none"}, "notes_on_the_results": {"notes": ["By Löwdin's projections, N's p orbital along the axis of Vzz holds 1.43 electrons, and the two across it 1.39 each on average. These counts move charge from anions to cations, so they compare only between sites with like neighbours, and to about 0.03 electron. In our tests an imbalance of under 0.2 electron followed the gradient poorly.", "Where the asymmetry is near 1, Vzz's sign and axis say little.", "The remaining notes are on the crystal's structure and ground state.", "The crystal lies 60 meV per atom above another structure of this formula, a measured one (COD 2106407) in space group P-62m.", "At its size, the gap in r²SCAN is typically 20 to 40% too narrow, by our tests, and can be under half the real one."]}, "run_times": {"this_property": ["r²SCAN single point with electric field gradients (4 atoms, 972 k-points): 5 s on 4 vCPUs (AMD EPYC).", "r²SCAN single point (4 atoms, 972 k-points): 5 s on 4 vCPUs (AMD EPYC).", "Together these used 40 vCPU-seconds."]}}